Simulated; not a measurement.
{"series": "Permittivity and gap: anatase TiO₂ with 2 Sc for Ti and 1 M for Ti in 8 formula units, in the lowest arrangement found, stress-free", "what_changes": "M", "about": "These values are gathered from the members' own records, and the series may have further members that aren't given here. A pair of members is compared in the methods that have both. The methods disagree on it if two put it in opposite orders, each by more than any stated margin, and it's otherwise too close to tell if one is within that margin. Signs are counted likewise. A percentage is null where the mean size is within the margin. Agreement between methods doesn't show that they're right.", "quantities": [{"quantity": "1000 over the mean static permittivity", "methods_and_checks": ["DFT in VASP at 0 K, in small ordered cells, from structures that the learned potential PET-MAD proposed. Each functional has its own relaxations. A ferroelectric cell's permittivity is that of one frozen domain. So a dopant or strain that makes it more polar can lower it here, and yet raise it at room temperature, by bringing the Curie point nearer. No such permittivity has a check against measurements. Of the checks against measurements that bear on such cells, r²SCAN+rVV10 passed 1 and missed 3, as the members' records say. It missed the check of changes with doping and alloying. A doped cell is one arrangement in one shape of cell, either of which can decide the sign of a change."], "members": [{"member": "Mo", "note": "As the cell repeats, its added Sc and Mo atoms form endless sheets of sites under 4 Å apart. By formal charges, its ions' shifts give a polarisation in µC/cm² of 2.4 in r²SCAN+rVV10, 2.6 in PBEsol and 2.5 in the LDA. Its own record lists a doubt.", "r²SCAN+rVV10": 15.2, "PBEsol": 9.7, "LDA": 21.3}, {"member": "W", "note": "As the cell repeats, its added Sc and W atoms form endless sheets of sites under 4 Å apart. By formal charges, its ions' shifts give a polarisation in µC/cm² of 2.8 in r²SCAN+rVV10, 3.3 in PBEsol and 2.8 in the LDA. Its own record lists a doubt.", "r²SCAN+rVV10": 7.8, "PBEsol": 13.4, "LDA": 19.0}], "agreement": {"margin": 0.3, "all methods": {"on_each_member's_sign": {"agree": 2, "disagree": 0}, "on_each_pair's_order": {"agree": 0, "disagree": 1}}, "PBEsol against r²SCAN+rVV10": {"on_each_member's_sign": {"agree": 2, "disagree": 0}, "on_each_pair's_order": {"agree": 0, "disagree": 1}, "mean_difference": 0.05, "mean_absolute_difference_as_percent_of_the_mean_size": 48.3, "mean_absolute_difference_in_changes_between_members_as_percent_of_their_mean_size": 150.0}, "LDA against r²SCAN+rVV10": {"on_each_member's_sign": {"agree": 2, "disagree": 0}, "on_each_pair's_order": {"agree": 1, "disagree": 0}, "mean_difference": 8.65, "mean_absolute_difference_as_percent_of_the_mean_size": 75.2, "mean_absolute_difference_in_changes_between_members_as_percent_of_their_mean_size": 68.9}}}, {"quantity": "the permittivity between fields of ±1 MV/cm along the most polarisable axis", "methods_and_checks": ["DFT in VASP at 0 K, in small ordered cells, from structures that the learned potential PET-MAD proposed. Each functional has its own relaxations. Of the checks against measurements that bear on such cells, r²SCAN+rVV10 passed none and missed 1, as the members' records say. A doped cell is one arrangement in one shape of cell, either of which can decide the sign of a change."], "members": [{"member": "Mo", "note": "As the cell repeats, its added Sc and Mo atoms form endless sheets of sites under 4 Å apart. Its own record lists a doubt.", "r²SCAN+rVV10": 73.3, "PBEsol": 81.5, "LDA": 60.9}, {"member": "W", "note": "As the cell repeats, its added Sc and W atoms form endless sheets of sites under 4 Å apart. The field switches it in PBEsol. Its own record lists a doubt.", "r²SCAN+rVV10": 77.9, "PBEsol": 86.0, "LDA": 64.4}], "agreement": {"margin": 1.9, "all methods": {"on_each_member's_sign": {"agree": 2, "disagree": 0}, "on_each_pair's_order": {"agree": 1, "disagree": 0}}, "PBEsol against r²SCAN+rVV10": {"on_each_member's_sign": {"agree": 2, "disagree": 0}, "on_each_pair's_order": {"agree": 1, "disagree": 0}, "mean_difference": 8.15, "mean_absolute_difference_as_percent_of_the_mean_size": 10.8, "mean_absolute_difference_in_changes_between_members_as_percent_of_their_mean_size": 2.2}, "LDA against r²SCAN+rVV10": {"on_each_member's_sign": {"agree": 2, "disagree": 0}, "on_each_pair's_order": {"agree": 1, "disagree": 0}, "mean_difference": -12.9, "mean_absolute_difference_as_percent_of_the_mean_size": 17.1, "mean_absolute_difference_in_changes_between_members_as_percent_of_their_mean_size": 23.9}}}, {"quantity": "the gap, in eV", "methods_and_checks": ["DFT in VASP at 0 K, in small ordered cells, from structures that the learned potential PET-MAD proposed. Each functional has its own relaxations, but for the hybrids and any G₀W₀, which are on the r²SCAN+rVV10 structures. Of the checks against measurements that bear on such cells, HSE06 passed 1 and missed none, as the members' records say. A doped cell is one arrangement in one shape of cell, either of which can decide the sign of a change."], "members": [{"member": "Mo", "note": "As the cell repeats, its added Sc and Mo atoms form endless sheets of sites under 4 Å apart. Its own record lists a doubt.", "r²SCAN+rVV10": 2.26, "PBEsol": 1.95, "LDA": 1.91, "HSE06": 3.29, "dielectric-dependent hybrid": 3.32}, {"member": "W", "note": "As the cell repeats, its added Sc and W atoms form endless sheets of sites under 4 Å apart. Its own record lists a doubt.", "r²SCAN+rVV10": 2.53, "PBEsol": 2.16, "LDA": 2.13, "HSE06": 3.68, "dielectric-dependent hybrid": 3.69}], "agreement": {"margin": 0.02, "all methods": {"on_each_member's_sign": {"agree": 2, "disagree": 0}, "on_each_pair's_order": {"agree": 1, "disagree": 0}}, "PBEsol against r²SCAN+rVV10": {"on_each_member's_sign": {"agree": 2, "disagree": 0}, "on_each_pair's_order": {"agree": 1, "disagree": 0}, "mean_difference": -0.34, "mean_absolute_difference_as_percent_of_the_mean_size": 14.2, "mean_absolute_difference_in_changes_between_members_as_percent_of_their_mean_size": 22.2}, "LDA against r²SCAN+rVV10": {"on_each_member's_sign": {"agree": 2, "disagree": 0}, "on_each_pair's_order": {"agree": 1, "disagree": 0}, "mean_difference": -0.375, "mean_absolute_difference_as_percent_of_the_mean_size": 15.7, "mean_absolute_difference_in_changes_between_members_as_percent_of_their_mean_size": 18.5}, "HSE06 against r²SCAN+rVV10": {"on_each_member's_sign": {"agree": 2, "disagree": 0}, "on_each_pair's_order": {"agree": 1, "disagree": 0}, "mean_difference": 1.09, "mean_absolute_difference_as_percent_of_the_mean_size": 45.5, "mean_absolute_difference_in_changes_between_members_as_percent_of_their_mean_size": 44.4}, "dielectric-dependent hybrid against r²SCAN+rVV10": {"on_each_member's_sign": {"agree": 2, "disagree": 0}, "on_each_pair's_order": {"agree": 1, "disagree": 0}, "mean_difference": 1.11, "mean_absolute_difference_as_percent_of_the_mean_size": 46.3, "mean_absolute_difference_in_changes_between_members_as_percent_of_their_mean_size": 37.0}}}]}